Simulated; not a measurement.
{"formula": "C14H7F4NO", "space_group": "P-1", "property": "orbital make-up of the electronic states", "method": {"name": "r²SCAN+rVV10, with Löwdin's projections of the states", "program": "our DFT code", "known_error": "In our tests on 61 crystals, our DFT code and VASP agreed within 0.05 eV on a centre and 1 point on a share nine times in ten, but another choice of orbitals often changes a share by 10 to 60% of itself, and typically moves a centre by 0.1 eV, or by 0.3 for an early metal's d and 0.7 for a metal's p."}, "notes": ["Our DFT code projects the states on free atoms' orbitals, made orthogonal by Löwdin's method, and our own script averages over energy, so counts and shares are approximate.", "A shell's centre is the mean energy of the middle 80% of its filled states, over all its element's atoms, and its marks are the means around their 10% and 90% points. Its count includes its share of the bonds, so a formally empty shell has one too.", "Energies are from the valence-band top, and states are counted down to −12 eV. A shell may have gaps between its marks, so its centre is a mean and needn't be a level. Weight in a distant band can pull a mark far out, and the centre too.", "The shares of the highest filled and the lowest empty state are means over any states that are degenerate with them. Those within 0.3 eV can differ, since a flatter band nearby can outweigh that state.", "The rest of the states lies in shells that aren't named, such as most elements' outer s, or in no orbital, as between the atoms.", "The remaining notes are on the crystal's structure and ground state.", "In a crystal of molecules, the gap in r²SCAN+rVV10 was typically 35 to 45% narrower than by G₀W₀ in our tests."], "caution": "Some of these results are doubtful; see the notes after them.", "values": {"filled_shells": {"C 2p": {"electrons_per_atom": 2.6, "centre_eV": -5.65, "lower_mark_eV": -10.0, "upper_mark_eV": -1.3}, "H 1s": {"electrons_per_atom": 0.7, "centre_eV": -5.93, "lower_mark_eV": -9.8, "upper_mark_eV": -3.3}, "O 2p": {"electrons_per_atom": 4.1, "centre_eV": -4.82, "lower_mark_eV": -8.4, "upper_mark_eV": -1.4}, "N 2p": {"electrons_per_atom": 3.5, "centre_eV": -3.67, "lower_mark_eV": -8.6, "upper_mark_eV": -1.0}, "F 2p": {"electrons_per_atom": 5.2, "centre_eV": -6.84, "lower_mark_eV": -9.9, "upper_mark_eV": -4.1}}, "shares_within_0.3_eV_of_the_valence_band_top_percent": {"C 2p": 75, "O 2p": 9, "N 2p": 8, "F 2p": 6, "H 1s": 1, "the rest": 1}, "shares_within_0.3_eV_of_the_conduction_band_bottom_percent": {"C 2p": 77, "N 2p": 16, "F 2p": 3, "O 2p": 1, "the rest": 3}, "shares_of_the_highest_filled_state_percent": {"C 2p": 78, "N 2p": 8, "F 2p": 7, "O 2p": 6, "H 1s": 1, "the rest": 1}, "shares_of_the_lowest_empty_state_percent": {"C 2p": 79, "N 2p": 13, "F 2p": 4, "O 2p": 2, "the rest": 3}}, "structure": {"cell": {"a": 6.161, "b": 7.117, "c": 12.09, "alpha": 88.11, "beta": 80.51, "gamma": 87.41}, "sites": [["C", "2i", 0.0567, 0.3248, 0.2171], ["C", "2i", 0.0852, 0.2515, 0.4104], ["C", "2i", 0.0995, 0.1816, 0.6051], ["C", "2i", 0.1035, 0.1161, 0.8024], ["C", "2i", 0.1133, 0.8062, 0.1716], ["C", "2i", 0.1239, 0.7443, 0.3694], ["C", "2i", 0.1391, 0.6806, 0.5553], ["C", "2i", 0.1655, 0.6092, 0.7494], ["C", "2i", 0.1808, 0.2571, 0.2952], ["C", "2i", 0.2015, 0.1827, 0.4936], ["C", "2i", 0.2056, 0.1114, 0.6937], ["C", "2i", 0.2234, 0.74, 0.255], ["C", "2i", 0.2605, 0.61, 0.6394], ["C", "2i", 0.3511, 0.283, 0.0662], ["H", "2i", 0.2537, 0.5547, 0.8147], ["H", "2i", 0.3502, 0.2076, 0.2719], ["H", "2i", 0.3775, 0.3097, -0.0238], ["H", "2i", 0.3708, 0.1313, 0.4721], ["H", "2i", 0.3823, 0.1333, 0.0836], ["H", "2i", 0.4271, 0.5535, 0.6132], ["H", "2i", 0.4624, 0.3654, 0.1049], ["O", "2i", 0.1277, 0.3387, 0.1056], ["N", "2i", 0.2382, 0.6783, 0.448], ["F", "2i", 0.203, 0.0464, 0.8855], ["F", "2i", 0.2073, 0.7992, 0.0644], ["F", "2i", 0.4108, 0.0364, 0.6705], ["F", "2i", 0.428, 0.6661, 0.2269]], "relaxed_in": "r²SCAN+rVV10", "starting_structure": "a measured one from the Crystallography Open Database"}, "ground_state": {"method": "r²SCAN+rVV10", "program": "our DFT code", "energy_above_hull_meV_per_atom": 354, "magnetic_order": "none"}, "notes_on_the_results": {"notes": ["What a shell has below the lowest energy that is counted, as in the 2s bands of N, O and F, is left out, so its count can be short. That limit may run through a band here, so the marks and centres of C 2p may depend on it.", "The remaining notes are on the crystal's structure and ground state.", "Its volume ends 8% smaller than in the measured structure from which it began. The calculation leaves out thermal and zero-point expansion."]}, "run_times": {"this_property": ["Our DFT code, r²SCAN+rVV10 single point with density of states (54 atoms, 48 k-points, 360-point k-mesh for the density of states): 1.8 min on 16 vCPUs (AMD EPYC)."]}}